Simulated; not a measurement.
{"reaction": "GaEt3(OMe2) → GaEt3 + Me2O", "what": "Loss of OMe2 from (dimethyl ether)triethylgallium as a neutral molecule, in the gas", "ligands": {"Et": "ethyl", "OMe2": "dimethyl ether"}, "about": "Each species is calculated as one uncharged molecule in vacuum, in its lowest form found, whatever its form in a real solid, liquid or vapour. Molecules are chosen to fill series, and some have never been made.", "series": ["Loss of L from GaEt3L as a neutral molecule, in the gas", "Loss of OMe2 from Ga(OMe2)Z3 as a neutral molecule, in the gas"], "method": {"program": "The DFT code, in Gaussian basis sets, with all electrons and scalar relativity (X2C).", "structures": "Shapes, conformers and spins were searched with the learned potential OrbMol-v2. The lowest few of each spin were then relaxed in PBE0-D3(BJ), which also gave the harmonic vibrations. That used x2c-TZVPPall on C and H, and the energies' basis on other atoms.", "energies": "Single points on those structures, each with a search for lower electronic states, in x2c-TZVPPall (quadruple zeta from K on) with added diffuse functions, and with no counterpoise correction. Open shells are unrestricted, and so is a singlet where that lowers it. Each species has the spin that is lowest in ωB97M-V, which is the main method. ωB97M(2) is a double hybrid.", "CCSD(T)": "On restricted Hartree–Fock orbitals, in x2c-TZVPPall, plus MP2's change on going to x2c-QZVPPall with added diffuse functions. Hf to Hg instead have cc-pwCVTZ-PP and cc-pwCVQZ-PP, with core potentials. The valence is correlated, with any shells just under it, and the rest is frozen. It isn't extrapolated to a complete basis.", "thermal_terms": "An ideal gas at 1 bar, of rigid rotors with PBE0-D3(BJ)'s unscaled harmonic vibrations. The entropy of modes under about 100 cm⁻¹ is damped by Grimme's formula. Only one conformer counts, so entropies and free energies of floppy molecules are rough. All the methods share these terms, and the spin–orbit shift.", "charges_and_bond_orders": "Intrinsic charges and spin populations come from the DFT code's own form of intrinsic atomic orbitals, and bond orders are Wiberg–Mayer indices in similar orbitals.", "spin_orbit_coupling": "Only degenerate radicals' first-order lowering is counted, from their PBE0 orbitals, or for a free atom from the DFT code's built-in PBE atom."}, "check_against_measurements": "On 25 measured binding enthalpies of neutral ligands (mostly CO on transition metals, and amines and ethers on group 13), ωB97M-V is off by a mean of 13 kJ/mol (12%), and misses the marks that were set beforehand. Its changes between like molecules are 52% off, and 23 of the 27 clear ones have the right sign. The other methods' mean errors are PBE0-D3(BJ) 14% (a miss), r²SCAN-D4 17% (a miss), ωB97M(2) 27% (a miss), CCSD(T) 9.9% on 18. CCSD(T)'s leaves out 2 cases with a free Cu atom or opposed spins, withheld by a rule made after this check showed that such values can be far off.", "check_of_the_search": "Of 139 random reactions that were searched again, with 2.5 times the effort and other random starts, 0 of 263 species and 2 of 32 saddles came out over 4 kJ/mol lower. The largest fall in a barrier was 41 kJ/mol (13%). The reaction enthalpies moved by a mean of 0.1 kJ/mol (0.04%). That leaves out 1 whose repeat hadn't ended.", "products_less_reactants": {"enthalpy_at_298_K_kJ_per_mol": {"ωB97M-V": 53.0, "PBE0-D3(BJ)": 46.1, "r²SCAN-D4": 50.4, "ωB97M(2)": 53.4, "CCSD(T)": 55.4}, "agreement": "The 5 values agree on its sign. They span 9 kJ/mol, or 17% of ωB97M-V's.", "its_parts_kJ_per_mol": {"ωB97M-V electronic energy": 60.2, "spin–orbit shift": 0.0, "PBE0-D3(BJ) zero-point energy": -6.8, "heating to 298 K": -0.4}, "PBE0-D3(BJ)_entropy_at_298_K_J_per_mol_K": 151, "ωB97M-V_Gibbs_energy_at_1_bar_kJ_per_mol": {"298 K": 8, "500 K": -24, "700 K": -54}, "D3(BJ)_dispersion's_part_of_PBE0's_value_kJ_per_mol": 19.9}, "the_broken_bond_in_PBE0-D3(BJ)": {"ligand": "OMe2", "distances_Å": {"Ga–O": 2.23}, "bond_order": 0.27, "relaxed_force_constant_N_per_m": 41, "ligand's_intrinsic_charge_e": 0.17, "ligand's_Bader_charge_e": 0.04, "electronic_energy_to_part_the_unrelaxed_fragments_kJ_per_mol": 67, "their_relaxation_afterwards_kJ_per_mol": {"the rest": -12, "the ligand": -1}}, "ceilings_on_the_rate": {"method": "A rough ceiling, as no path was searched: the equilibrium constant, times the rate at which the two products would rejoin if every collision of hard spheres 5 Å across did so, and at most kT/h. A barrier to rejoining, a change of spin or the need to line up makes the real rate lower, perhaps by powers of ten. It's the forward rate alone, in the high-pressure limit, so a small molecule at a reactor's pressure can be far slower, and a surface far faster. The rates aren't checked against measurements, and an error of 10 kJ/mol changes one 8-fold at 300 °C. The methods share their entropies, whose error can be tenfold too, and isn't in the spread.", "200 °C": {"log10_of_the_rate_per_s": {"ωB97M-V": 12.0, "PBE0-D3(BJ)": 12.7, "r²SCAN-D4": 12.2, "ωB97M(2)": 11.9, "CCSD(T)": 11.7}, "spread_across_methods_in_powers_of_ten": 1.0, "in_ωB97M-V": {"set_by": "the products' parting", "ΔH_kJ_per_mol": 50, "log10_of_the_prefactor_of_exp(−ΔH/RT)_per_s": 17.5}}, "300 °C": {"log10_of_the_rate_per_s": {"ωB97M-V": 12.9, "PBE0-D3(BJ)": 13.1, "r²SCAN-D4": 13.1, "ωB97M(2)": 12.9, "CCSD(T)": 12.7}, "spread_across_methods_in_powers_of_ten": 0.3, "at the cap that kT/h sets": ["PBE0-D3(BJ)", "r²SCAN-D4"], "in_ωB97M-V": {"set_by": "the products' parting", "ΔH_kJ_per_mol": 49, "log10_of_the_prefactor_of_exp(−ΔH/RT)_per_s": 17.4}}, "400 °C": "In every method it's at the cap that kT/h sets, 10^13.1 per s, so the energies don't limit it."}, "species": [{"species": "GaEt3(OMe2)", "name": "(dimethyl ether)triethylgallium", "formula": "C8H21GaO", "spin": "singlet", "starts_relaxed": {"by the learned potential": 48, "by DFT, until clearly higher": 2}, "in_PBE0-D3(BJ)": {"bonds_to_the_centre": [{"ligand": "Et", "count": 3, "distances_Å": {"Ga–C": 1.986}, "bond_order": 0.84, "relaxed_force_constant_N_per_m": 209, "ligand's_intrinsic_charge_e": -0.33}, {"ligand": "OMe2", "count": 1, "distances_Å": {"Ga–O": 2.23}, "bond_order": 0.27, "relaxed_force_constant_N_per_m": 41, "ligand's_intrinsic_charge_e": 0.17}], "angles_degrees": {"C–Ga–C": [118, 120], "C–Ga–O": [96, 98]}, "centre's_charge_e": {"intrinsic": 0.81, "Bader": 1.36}, "dipole_moment_D": 3.44, "highest_filled_level_eV": -6.31, "orbital_gap_eV": 5.96, "zero_point_energy_kJ_per_mol": 724.0, "entropy_at_298_K_J_per_mol_K": 555, "strongest_harmonic_infrared_bands_[cm⁻¹,km/mol]": [[951, 69], [1202, 75], [3022, 281], [3079, 155], [3095, 145]], "atoms_Å": "Ga 0.000 0.000 0.000; C -0.987 2.430 1.388; C -0.167 1.164 1.601; H -0.593 3.029 0.563; H -2.028 2.201 1.137; H -1.012 3.075 2.273; H 0.853 1.431 1.903; H -0.568 0.583 2.438; C 0.431 -2.726 -1.037; C 0.643 -1.866 0.204; H 0.809 -3.746 -0.915; H -0.629 -2.803 -1.293; H 0.935 -2.298 -1.908; H 0.172 -2.331 1.076; H 1.710 -1.818 0.450; C 1.741 1.240 -1.967; C 0.270 0.878 -1.763; H 2.096 1.929 -1.196; H 1.926 1.720 -2.933; H 2.383 0.355 -1.922; H -0.058 0.211 -2.567; H -0.343 1.782 -1.838; C -3.001 0.202 -1.105; O -2.156 -0.519 -0.230; C -2.822 -0.962 0.935; H -3.831 -0.433 -1.428; H -2.405 0.494 -1.965; H -3.397 1.096 -0.613; H -3.661 -1.609 0.664; H -2.104 -1.526 1.525; H -3.188 -0.112 1.519"}}, {"species": "GaEt3", "name": "triethylgallium (TEGa)", "formula": "C6H15Ga", "spin": "singlet", "starts_relaxed": {"by the learned potential": 32, "by DFT, until clearly higher": 3}, "in_PBE0-D3(BJ)": {"bonds_to_the_centre": [{"ligand": "Et", "count": 3, "distances_Å": {"Ga–C": 1.974}, "bond_order": 0.86, "relaxed_force_constant_N_per_m": 217, "ligand's_intrinsic_charge_e": -0.29}], "angles_degrees": {"C–Ga–C": [120]}, "centre's_charge_e": {"intrinsic": 0.88, "Bader": 1.28}, "dipole_moment_D": 0.02, "highest_filled_level_eV": -6.82, "orbital_gap_eV": 6.27, "zero_point_energy_kJ_per_mol": 507.6, "entropy_at_298_K_J_per_mol_K": 442, "strongest_harmonic_infrared_bands_[cm⁻¹,km/mol]": [[552, 59], [561, 51], [3028, 222], [3091, 105], [3107, 108]], "atoms_Å": "Ga 0.000 0.000 0.000; C 2.707 -1.187 0.289; C 1.537 -1.037 -0.676; H 3.120 -0.216 0.574; H 2.404 -1.682 1.215; H 3.526 -1.773 -0.138; H 1.160 -2.021 -0.981; H 1.864 -0.566 -1.610; C -1.190 1.542 2.240; C 0.019 0.703 1.844; H -1.132 1.892 3.275; H -2.121 0.979 2.142; H -1.291 2.427 1.607; H 0.126 -0.157 2.516; H 0.945 1.273 1.975; C -1.428 -0.180 -2.598; C -1.562 0.319 -1.164; H -1.241 -1.256 -2.635; H -2.328 0.012 -3.190; H -0.595 0.302 -3.115; H -2.427 -0.145 -0.675; H -1.778 1.393 -1.146"}}, {"species": "Me2O", "name": "dimethyl ether", "formula": "C2H6O", "smiles": "COC", "spin": "singlet"}], "run_times": ["search over shapes, conformers and spins, with the learned potential OrbMol-v2, 3 runs (9 to 31 atoms): 13 to 173 s each on 4 vCPUs (AMD EPYC, Intel Xeon).", "PBE0-D3(BJ) relaxations and vibrations, in the DFT code (31 atoms): 296 s on 16 vCPUs (AMD EPYC).", "single points in four functionals, with PBE0's charges and bond orders, in the DFT code (31 atoms): 141 s on 16 vCPUs (AMD EPYC).", "PBE0-D3(BJ) relaxations and vibrations, in the DFT code (22 atoms): 119 s on 8 vCPUs (AMD EPYC).", "single points in four functionals, with PBE0's charges and bond orders, in the DFT code (22 atoms): 74 s on 8 vCPUs (AMD EPYC).", "PBE0-D3(BJ) relaxations and vibrations, in the DFT code (9 atoms): 11 s on 4 vCPUs (AMD EPYC).", "single points in four functionals, with PBE0's charges and bond orders, in the DFT code (9 atoms): 22 s on 4 vCPUs (AMD EPYC).", "CCSD(T) in a triple-zeta basis, and MP2 in a quadruple-zeta one, in the DFT code (31 atoms): 41 s on one H200.", "CCSD(T) in a triple-zeta basis, and MP2 in a quadruple-zeta one, in the DFT code (22 atoms): 157 s on 32 vCPUs (AMD EPYC).", "CCSD(T) in a triple-zeta basis, and MP2 in a quadruple-zeta one, in the DFT code (9 atoms): 9 s on 8 vCPUs (AMD EPYC).", "PBE0-D3(BJ) single points of the two unrelaxed fragments, in the DFT code (22 atoms): 11 s on 8 vCPUs (AMD EPYC)."]}